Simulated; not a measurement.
{"formula": "YFeSn3", "space_group": "Amm2", "property": "Bader charges", "method": {"name": "r²SCAN, with Bader's analysis of the density", "program": "our DFT code", "known_error": "In our tests on over 100 crystals, our DFT code's and VASP's mean charges of an element differed by 0.01 e in the median, and by about 0.3 e at most, in perchlorates, where our DFT code's match a calculation with all the electrons."}, "notes": ["Sites are numbered by element in the order of the structure's list, and are given only where an element's atoms differ by 0.05 e or more.", "A Bader charge is not an oxidation state: in a salt it's usually smaller, and in an alloy it also counts how the atoms share the space.", "Our own script averages the atoms' charges, and gives any maximum of the density on a bond between two like atoms of a non-metal or metalloid to those atoms.", "Electrons between the atoms, as in an electride, count as an atom's unless the density has a maximum there.", "The values leave out spin–orbit coupling.", "The remaining notes are on the crystal's structure and ground state.", "r²SCAN puts the magnetic metals Cr, Fe and Co too low in energy beside many of their compounds, so one that has been made can seem unstable, most of all where that element is among its competing phases. r²SCAN puts grey tin, the reference for Sn, about 0.1 eV per atom too far below white tin, the metal (against the real difference in Mehl et al., arXiv:2010.07168). So a metal's formation energy can be about 0.1 eV too high for each Sn atom, as our fit to measured intermetallics also finds, with a wide scatter. That changes its energy above the hull only where elemental Sn is a competing phase.", "r²SCAN can give a metal moments that are too large, or that the real one lacks, and can choose the wrong order."], "values": {"mean_charges_e": {"Y": 1.59, "Fe": -0.2, "Sn": -0.46}, "charges_of_unlike_sites_e": {"Sn1": -0.38, "Sn2": -0.33, "Sn3": -0.68}, "mean_basin_volumes_Å3": {"Y": 17.1, "Fe": 16.0, "Sn": 29.1}}, "structure": {"cell": {"a": 4.478, "b": 4.474, "c": 12.031}, "sites": [["Y", "2a", 0, 0, 0], ["Fe", "2a", 0, 0, 0.3218], ["Sn", "2a", 0, 0, 0.7093], ["Sn", "2b", 0.5, 0, 0.1903], ["Sn", "2b", 0.5, 0, 0.4413]], "relaxed_in": "r²SCAN", "starting_structure": "a guess, made by putting other elements into a known structure and scaling its cell"}, "ground_state": {"method": "r²SCAN", "program": "our DFT code", "energy_above_hull_meV_per_atom": 171, "magnetic_order": "antiferromagnetic"}, "notes_on_the_results": {"notes": ["The remaining notes are on the crystal's structure and ground state.", "The crystal's relaxation began in space group I4mm with 5 atoms in the primitive cell, and didn't keep that symmetry."]}, "run_times": {"this_property": ["Our DFT code, r²SCAN single point with Bader charges (10 atoms, 432 k-points, spin-polarised): 62 s on 16 vCPUs (Intel Xeon)."]}}